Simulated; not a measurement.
{"formula": "VW4Mo", "space_group": "C2/m", "property": "Bader charges", "method": {"name": "r²SCAN, with Bader's analysis of the density", "program": "our DFT code", "known_error": "In our tests on over 100 crystals, our DFT code's and VASP's mean charges of an element differed by 0.01 e in the median, and by about 0.3 e at most, in perchlorates, where our DFT code's match a calculation with all the electrons."}, "notes": ["A Bader charge is not an oxidation state: in a salt it's usually smaller, and in an alloy it also counts how the atoms share the space.", "Our own script averages the atoms' charges, and gives any maximum of the density on a bond between two like atoms of a non-metal or metalloid to those atoms.", "Electrons between the atoms, as in an electride, count as an atom's unless the density has a maximum there.", "The values leave out spin–orbit coupling."], "caution": "The crystal's structure or ground state is in some doubt; see the notes after the results.", "structure": {"cell": {"a": 9.903, "b": 3.137, "c": 6.266, "beta": 108.42}, "sites": [["V", "2a", 0, 0, 0], ["W", "4i", 0.3343, 0, 0.1648], ["W", "4i", 0.3345, 0, 0.6695], ["Mo", "2c", 0, 0, 0.5]], "relaxed_in": "r²SCAN", "starting_structure": "a calculated one from the Alexandria database"}, "values": {"mean_charges_e": {"V": 0.82, "W": -0.22, "Mo": 0.04}, "mean_basin_volumes_Å3": {"V": 10.2, "W": 16.8, "Mo": 14.9}}, "ground_state": {"method": "r²SCAN", "program": "our DFT code", "energy_above_hull_meV_per_atom": 7, "magnetic_order": "none"}, "notes_on_the_results": {"notes": ["The remaining notes are on the crystal's structure and ground state.", "Another structure of this formula, one from Alexandria in space group P-3m1, lies 7 meV per atom below the crystal."]}, "run_times": {"this_property": ["Our DFT code, r²SCAN single point with Bader charges (6 atoms, 972 k-points): 70 s on 4 vCPUs (AMD EPYC)."]}}